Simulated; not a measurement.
{"formula": "BaLaFeNbO6", "space_group": "I-4", "property": "relaxed structure and formation energy", "method": {"name": "r²SCAN+U (U = 2.5 eV on Fe)", "program": "dft", "known_error": "On oxides and halides with a U in our tests, it missed measured formation enthalpies by 0.03 eV per atom and volumes by 1% on average. Its competing phases and elements may have used any of our builds. Put on one zero, their energies agreed within 0.13 meV per atom in nine of ten, but about one magnetic run in fifty ended in another state."}, "notes": ["A learned potential took the relaxation's first steps, and DFT finished it. No distortion of lower symmetry was looked for, except any that an order of spins or orbitals brings, so the crystal may be unstable against one.", "The hull is built from a list of measured and predicted phases of these elements, in the same method. Most of those were relaxed by a learned potential and then loosely by DFT, which in a few left the potential's cell as it was.", "The energies of the metals with a U, and of O₂, F₂ and Cl₂, each have a shift that is fitted to measured formation enthalpies.", "A label such as O1 counts that element's sites, in the structure's order.", "Our list of phases has no other structure of this formula, so none was compared.", "Its gap is called direct or indirect in the zone of the magnetic cell, which is twice as large as the crystal's primitive cell and folds its bands.", "In our tests on oxides, the gap in r²SCAN with a U missed measured ones by 0.5 eV on average, and was about as often too wide as too narrow.", "r²SCAN+U can choose the wrong magnetic order, or give one to a crystal that really has none."], "caution": "Some of these results are doubtful; see the notes after them.", "structure": {"cell": {"a": 5.759, "c": 8.1}, "sites": [["Ba", "2a", 0, 0, 0], ["La", "2b", 0, 0, 0.5], ["Fe", "2c", 0, 0.5, 0.25], ["Nb", "2d", 0, 0.5, 0.75], ["O", "4f", 0, 0.5, 0.503], ["O", "8g", 0.1843, 0.2098, 0.7282]], "relaxed_in": "r²SCAN+U (U = 2.5 eV on Fe)", "before_relaxation": {"source": "a calculated one from the Alexandria database", "space_group": "I-4", "cell": {"a": 5.818, "c": 8.207}, "sites": [["Ba", "2a", 0, 0, 0], ["La", "2b", 0, 0, 0.5], ["Fe", "2c", 0, 0.5, 0.25], ["Nb", "2d", 0, 0.5, 0.75], ["O", "4f", 0, 0.5, 0.5028], ["O", "8g", 0.1808, 0.2054, 0.7259]]}}, "values": {"formation_energy_eV_per_atom": -3.057, "energy_above_hull_meV_per_atom": 39, "band_gap_eV": 1.96, "gap_is_direct": true, "least_direct_gap_eV": 1.96, "density_g_per_cm3": 6.44, "volume_Å3_per_atom": 13.43, "magnetic_order": "antiferromagnetic", "kind_of_order_is_decided_in_this_method": true, "net_moment_μB_per_formula_unit": 0.0, "dimensions_of_bonding": 3, "is_polar": false, "nearest_neighbours_Å": {"Nb–O": 1.99, "Fe–O": 2.05, "La–O": 2.45, "Ba–O": 2.73}, "neighbours": {"Ba": "12 O (4 at 2.73, 4 at 2.88 and 4 at 3.08 Å) [distorted BaO₁₂ cuboctahedron]", "La": "8 O (4 at 2.45 and 4 at 2.88 Å) [4 more O at 3.31 Å]", "Fe": "6 O (2 at 2.05 and 4 at 2.19 Å) [FeO₆ octahedron, angles 85 to 95°]", "Nb": "6 O (4 at 1.99 and 2 at 2.00 Å) [NbO₆ octahedron, angles 85 to 95°]", "O1": "1 Nb at 2.00 Å, 1 Fe at 2.05 Å (Nb–O–Fe 180°), 2 Ba at 2.88 Å and 2 La at 2.88 Å", "O2": "1 Nb at 1.99 Å, 1 Fe at 2.19 Å, 1 La at 2.45 Å and 2 Ba at 2.73 and 3.08 Å"}, "shortest_distances_of_other_pairs_Å": {"Ba–Fe": 3.52, "Ba–Nb": 3.52, "La–Fe": 3.52, "La–Nb": 3.52}, "lowest_mixture_of_other_formulas": [{"formula": "Ba3FeNb2O9", "space_group": "P-3m1", "share_of_atoms": 0.5, "formation_energy_eV_per_atom": -3.089, "structure_is_from": "our own calculations"}, {"formula": "LaFeO3", "space_group": "Pnma", "share_of_atoms": 0.222, "formation_energy_eV_per_atom": -2.848, "structure_is_from": "the Materials Project"}, {"formula": "LaNbO4", "space_group": "C2/c", "share_of_atoms": 0.133, "formation_energy_eV_per_atom": -3.523, "structure_is_from": "the Materials Project"}, {"formula": "La3NbO7", "space_group": "Pnma", "share_of_atoms": 0.122, "formation_energy_eV_per_atom": -3.672, "structure_is_from": "the Materials Project"}, {"formula": "Fe", "share_of_atoms": 0.022}], "energy_above_that_mixture_meV_per_atom": 39}, "notes_on_the_results": {"notes": ["Through its 12 O, Ba shares faces with 4 La, 4 Fe and 4 Nb, edges with 2 La, and corners with 12 Ba. Through its 8 O, La shares faces with 4 Ba, edges with 2 Ba, 4 Fe and 4 Nb, and corners with 4 La. Through its 6 O, Fe shares faces with 4 Ba, edges with 4 La, and corners with 6 Nb. Through its 6 O, Nb shares faces with 4 Ba, edges with 4 La, and corners with 6 Fe.", "The formation energy is relative to bcc Ba, double hcp La, Fe's fitted energy, bcc Nb and O₂'s fitted energy.", "The lowest calculated mixture of competing phases rests on the fitted energy of Fe, with which that metal's compounds are usually off by 0.1 eV for each of its atoms, and seldom by over 0.3. Alloys and other metal-rich compounds of Fe are left out in r²SCAN+U, and one of them might lower the mixture.", "Occupations of the d shells' natural orbitals, out of 1 for each spin, with U = 2.5 eV on Fe: Fe, majority 1.00 × 2, 0.99 × 3 and minority 0.97, 0.13, 0.08, 0.04 × 2.", "The electrons with a U may settle in several states, and this is the lowest that a search found in this cell."]}, "run_times": {"relaxation_and_ground_state": ["The learned potential PET-OMat, first guess at the structure, which DFT may not use (10 atoms): 9 s on 4 vCPUs (AMD EPYC).", "r²SCAN+U single point (10 atoms, 4×4×4 k-mesh, spin-polarised): 23 s on 4 vCPUs (AMD EPYC).", "r²SCAN+U search for the lowest filling of the orbitals, 2 runs (spin-polarised, light settings): 18 s (20 atoms, 12 k-points) and 31 s (10 atoms, 16 k-points) on 4 vCPUs (AMD EPYC).", "r²SCAN+U single point, 13 runs: from 6 s (10 atoms, 4×4×4 k-mesh, light settings) to 86 s (10 atoms, 4×4×4 k-mesh, spin-polarised) on 4 vCPUs (AMD EPYC), summing to 6.9 min.", "r²SCAN+U single point, 3 runs (spin-polarised): from 15 s (20 atoms, 32 k-points, light settings) to 1.8 min (20 atoms, 256 k-points) on 16 vCPUs, summing to 2.3 min.", "r²SCAN+U relaxation (10 atoms, 4×4×4 k-mesh, spin-polarised, 6 steps): 22 s on 4 vCPUs (AMD EPYC).", "r²SCAN+U single point with band energies, 2 runs (20 atoms, 256 k-points, spin-polarised): 1.8 min (bands at 46 k-points) and 1.9 min (bands at 145 k-points) on 16 vCPUs (AMD EPYC).", "Together these used 2.2 vCPU-hours."]}}